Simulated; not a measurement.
{"formula": "FeRh2B", "space_group": "Pnma", "property": "orbital make-up of the electronic states", "method": {"name": "r²SCAN, with Löwdin's projections of the states", "program": "our DFT code", "known_error": "In our tests on 61 crystals, our DFT code and VASP agreed within 0.05 eV on a centre and 1 point on a share nine times in ten, but another choice of orbitals often changes a share by 10 to 60% of itself, and typically moves a centre by 0.1 eV, or by 0.3 for an early metal's d and 0.7 for a metal's p."}, "notes": ["Our DFT code projects the states on free atoms' orbitals, made orthogonal by Löwdin's method, and our own script averages over energy, so counts and shares are approximate.", "A shell's centre is the mean energy of the middle 80% of its filled states, over all its element's atoms, and its marks are the means around their 10% and 90% points. Its count includes its share of the bonds, so a formally empty shell has one too.", "Energies are from the Fermi level, and states are counted down to −12 eV, or −17 for B 2p. A shell may have gaps between its marks, so its centre is a mean and needn't be a level. Weight in a distant band can pull a mark far out, and the centre too.", "Densities of states are of both spins, and are converged to about 5%, except beside narrow peaks and in dips. Those at the Fermi level are averaged over about 0.1 eV, so beside a steep edge they take in its tail.", "The rest of the states lies in shells that aren't named, such as most elements' outer s, or in no orbital, as between the atoms. Most metals' empty p shells aren't projected on, so their neighbours' counts and shares take in part of that weight.", "The remaining notes are on the crystal's structure and ground state.", "r²SCAN puts the magnetic metals Cr, Fe and Co too low in energy beside many of their compounds, so one that has been made can seem unstable, most of all where that element is among its competing phases.", "r²SCAN can give a metal moments that are too large, or that the real one lacks, and can choose the wrong order."], "structure": {"cell": {"a": 5.832, "b": 5.582, "c": 5.843}, "sites": [["Fe", "4c", 0.0061, 0.25, 0.0067], ["Rh", "8d", 0.1607, -0.001, 0.332], ["B", "4c", 0.1192, 0.25, 0.6187]], "relaxed_in": "r²SCAN", "starting_structure": "a calculated one from the Alexandria database"}, "values": {"filled_shells": {"Fe 3d": {"electrons_per_atom": 6.4, "centre_eV": -3.83, "lower_mark_eV": -5.8, "upper_mark_eV": -1.3}, "Rh 4d": {"electrons_per_atom": 8.3, "centre_eV": -3.32, "lower_mark_eV": -6.0, "upper_mark_eV": -1.1}, "B 2p": {"electrons_per_atom": 2.5, "centre_eV": -4.81, "lower_mark_eV": -6.8, "upper_mark_eV": -1.8}}, "states_at_the_fermi_level_per_eV_per_atom": 0.43, "mean_states_per_eV_per_atom_in_ranges_from_the_fermi_level": {"−1.5 to 0 eV": 0.66, "−0.3 to 0 eV": 0.36, "0 to 0.3 eV": 0.54, "0 to 1.5 eV": 0.77}, "shares_at_the_fermi_level_percent": {"Fe 3d": 49, "Rh 4d": 35, "B 2p": 9, "the rest": 8}, "states_at_the_fermi_level_per_eV_per_atom_of_its_element": {"Fe 3d": 0.84, "Rh 4d": 0.3, "B 2p": 0.16}}, "ground_state": {"method": "r²SCAN", "program": "our DFT code", "energy_above_hull_meV_per_atom": 39, "magnetic_order": "ferromagnetic"}, "notes_on_the_results": {"notes": ["Within 1.5 eV of the Fermi level the density of states, per eV and atom and averaged over about 0.1 eV, is highest (1.06) at −1.05 eV. Within 1.5 eV of the Fermi level it is lowest (0.28) at −0.35 eV."]}, "run_times": {"this_property": ["Our DFT code, r²SCAN single point with density of states (16 atoms, 252 k-points, 1,452-point k-mesh for the density of states, spin-polarised): 1.8 min on 16 vCPUs (AMD EPYC)."]}}